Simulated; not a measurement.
{"formula": "Ba2V2O5", "space_group": "P4/mmm", "property": "phonon spectrum", "method": {"name": "harmonic phonons by finite displacements in r²SCAN+U", "program": "Our DFT code for the forces and phonopy 4.13 for the interpolation, with our own scripts for the force constants and sums", "known_error": "In our tests of r²SCAN, 11 of 136 crystals with a measured structure had an imaginary mode, and in 7 crystals whose lowest mode was at 20i to 73i cm⁻¹, VASP's lay within 9 cm⁻¹ of it."}, "notes": ["The force constants are from frozen waves at 6 distinct wavevectors, on a superlattice that is at least 7 Å across.", "The electrons are smeared by 0.15 eV, which weakens any anomaly that comes from the Fermi surface.", "The zone's boundary is listed only where a wave doubles the cell.", "r²SCAN can invent an imaginary mode in a magnetic metal: in our test it gave a stable ferromagnet (hcp Co) a large one, in two programs.", "The k-points can move a metal's low modes far: in our tests a denser mesh raised one by half in one metal, and made a large imaginary one real in another.", "The spectrum is that of this magnetic state, and weak moments that the real metal lacks could hide an instability.", "The dispersion's lines are in the reciprocal axes of the conventional cell, and run from Γ up to the wave that doubles the primitive cell. A point with * is interpolated, which is least sure for the lowest branches, and can make a real mode imaginary. On a superlattice under 10 Å across, a low mode with * can be off by half or more, as one was in our test of HfVGe.", "A negative frequency is an imaginary one.", "The remaining notes are on the crystal's structure and ground state.", "r²SCAN+U can choose the wrong magnetic order, or give one to a crystal that really has none."], "caution": "Some of these results are doubtful; see the notes after them.", "values": {"has_imaginary_modes": true, "most_imaginary_frequency_cm-1": -430, "most_imaginary_at": "Z", "highest_frequency_cm-1": 631, "optical_frequencies_at_gamma_cm-1": [-426, -426, -362, -362, 89, 89, 131, 154, 154, 157, 165, 165, 189, 233, 246, 246, 256, 337, 406, 406, 409, 409, 419, 613], "frequencies_at_zone_boundary_cm-1": {"Z": [-430, -430, -361, -361, 56, 56, 63, 63, 90, 116, 150, 150, 171, 171, 173, 184, 211, 235, 248, 248, 365, 399, 399, 414, 414, 423, 612], "X": [71, 89, 97, 102, 111, 127, 129, 137, 168, 206, 209, 219, 243, 270, 277, 313, 334, 353, 354, 364, 368, 371, 403, 463, 510, 515, 621], "R": [73, 88, 98, 100, 101, 121, 129, 133, 180, 191, 205, 221, 264, 269, 288, 301, 332, 335, 357, 364, 371, 376, 440, 440, 509, 515, 620], "M": [85, 90, 90, 116, 127, 127, 181, 181, 192, 213, 239, 275, 275, 305, 305, 318, 333, 333, 345, 345, 363, 367, 447, 485, 588, 590, 631], "A": [96, 108, 110, 110, 110, 110, 186, 186, 195, 210, 226, 265, 265, 313, 313, 336, 336, 336, 340, 340, 364, 366, 458, 476, 579, 596, 630]}, "dispersion_cm-1": {"(ζ, 0, 0)": {"ζ = 0": [-426, -426, -362, -362, 0, 0, 0, 89, 89, 131, 154, 154, 157, 165, 165, 189, 233, 246, 246, 256, 337, 406, 406, 409, 409, 419, 613], "ζ = 1/4*": [-269, -207, -139, -118, 63, 84, 95, 104, 114, 156, 168, 170, 202, 208, 216, 236, 268, 270, 278, 318, 328, 398, 400, 402, 452, 472, 616], "ζ = 1/2": [71, 89, 97, 102, 111, 127, 129, 137, 168, 206, 209, 219, 243, 270, 277, 313, 334, 353, 354, 364, 368, 371, 403, 463, 510, 515, 621]}, "(ζ, ζ, 0)": {"ζ = 0": [-426, -426, -362, -362, 0, 0, 0, 89, 89, 131, 154, 154, 157, 165, 165, 189, 233, 246, 246, 256, 337, 406, 406, 409, 409, 419, 613], "ζ = 1/4*": [-41, 60, 78, 106, 109, 117, 123, 170, 174, 196, 208, 217, 221, 227, 235, 247, 268, 295, 317, 373, 376, 382, 395, 403, 487, 498, 620], "ζ = 1/2": [85, 90, 90, 116, 127, 127, 181, 181, 192, 213, 239, 275, 275, 305, 305, 318, 333, 333, 345, 345, 363, 367, 447, 485, 588, 590, 631]}, "(0, 0, ζ)": {"ζ = 0": [-426, -426, -362, -362, 0, 0, 0, 89, 89, 131, 154, 154, 157, 165, 165, 189, 233, 246, 246, 256, 337, 406, 406, 409, 409, 419, 613], "ζ = 1/4*": [-428, -428, -361, -361, 31, 31, 55, 81, 81, 129, 152, 152, 162, 168, 168, 186, 234, 234, 247, 247, 353, 401, 401, 413, 413, 421, 613], "ζ = 1/2": [-430, -430, -361, -361, 56, 56, 63, 63, 90, 116, 150, 150, 171, 171, 173, 184, 211, 235, 248, 248, 365, 399, 399, 414, 414, 423, 612]}}, "density_of_states": {"bin_width_cm-1": 40, "percent_of_modes": [0, 5, 15, 4, 10, 10, 10, 8, 7, 9, 5, 3, 3, 2, 1, 4], "percent_imaginary": 5.0}, "mean_frequency_cm-1": null, "zero_point_energy_meV_per_atom": null, "vibrational_entropy_J_per_K_mol_atoms": null, "isochoric_heat_capacity_J_per_K_mol_atoms": null}, "structure": {"cell": {"a": 3.963, "c": 8.208}, "sites": [["Ba", "1a", 0, 0, 0], ["Ba", "1b", 0, 0, 0.5], ["V", "2h", 0.5, 0.5, 0.2369], ["O", "1c", 0.5, 0.5, 0], ["O", "4i", 0, 0.5, 0.2685]], "relaxed_in": "r²SCAN+U (U = 1 eV on V)", "starting_structure": "a calculated one from the Materials Project"}, "ground_state": {"method": "r²SCAN+U", "program": "our DFT code", "energy_above_hull_meV_per_atom": 105, "magnetic_order": "antiferromagnetic"}, "notes_on_the_results": {"notes": ["The imaginary modes weren't calculated again with more k-points, although too few can make one where the bands are steep.", "There are imaginary modes at 2 of the 6 wavevectors that were calculated. The lowest calculated mode is 430i cm⁻¹ at Z. It has 72% of its kinetic energy on O and 28% on V, and moves the atoms mostly perpendicular to c. O moves furthest. So the crystal, as calculated, would distort at 0 K.", "The sums over the modes don't count as values, since they need every mode to be real. With every imaginary mode, which is 5.0% of all, taken as a real one of the same size, the sums over the zone give a mean frequency of 268 cm⁻¹, a zero-point energy of 49.9 meV per atom, and at 298 K an entropy of 24.8 and a heat capacity of 21.2 J/(K·mol of atoms). The lowest gap in the spectrum runs from 596 to 612 cm⁻¹.", "It's calculated as a metal, without LO–TO splitting, so if the real crystal has a gap, the top of each band of modes may be too low.", "The forces are those of its calculated antiferromagnetic order at 0 K.", "The remaining notes are on the crystal's structure and ground state.", "Another structure of this formula, one from the Materials Project in space group Cmme, lies 10 meV per atom below the crystal.", "The lowest calculated mixture of competing phases rests on the fitted energy of V, with which that metal's compounds are usually off by 0.1 eV for each of its atoms, and seldom by over 0.3. Alloys and other metal-rich compounds of V are left out in r²SCAN+U, and one of them might lower the mixture.", "The crystal comes out as a metal with its U, which suits insulators: a U favours moments, and an order of charges or orbitals that would open a gap can be missed."]}, "run_times": {"this_property": ["Our DFT code, r²SCAN+U single point (9 atoms, 512 k-points, spin-polarised): 49 s on 4 vCPUs (AMD EPYC).", "Our DFT code, r²SCAN+U single point, 30 runs (spin-polarised): from 60 s (9 atoms, 512 k-points) to 3.1 min (18 atoms, 256 k-points) on 16 vCPUs (AMD EPYC), summing to 64 min.", "phonopy, phonon spectrum and thermal properties from given force constants (9 atoms): 2 s on 4 vCPUs (AMD EPYC).", "phonopy, phonon density of states from given force constants (9 atoms): 2 s on 4 vCPUs (AMD EPYC).", "phonopy, phonon dispersion from given force constants (9 atoms): 2 s on 4 vCPUs (AMD EPYC).", "Together these used 17 vCPU-hours."]}}